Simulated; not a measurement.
{"formula": "LaPt2Sn2", "space_group": "P2_1/m", "property": "Bader charges", "method": {"name": "r²SCAN, with Bader's analysis of the density", "program": "our DFT code", "known_error": "In our tests on over 100 crystals, our DFT code's and VASP's mean charges of an element differed by 0.01 e in the median, and by about 0.3 e at most, in perchlorates, where our DFT code's match a calculation with all the electrons."}, "notes": ["Sites are numbered by element in the order of the structure's list, and are given only where an element's atoms differ by 0.05 e or more.", "A Bader charge is not an oxidation state: in a salt it's usually smaller, and in an alloy it also counts how the atoms share the space.", "Our own script averages the atoms' charges, and gives any maximum of the density on a bond between two like atoms of a non-metal or metalloid to those atoms.", "Electrons between the atoms, as in an electride, count as an atom's unless the density has a maximum there.", "The values leave out spin–orbit coupling."], "structure": {"cell": {"a": 4.699, "b": 4.646, "c": 10.449, "beta": 92.12}, "sites": [["La", "2e", 0.2315, 0.25, 0.2444], ["Pt", "2e", 0.2601, 0.25, 0.6268], ["Pt", "2e", 0.812, 0.25, 0.0039], ["Sn", "2e", 0.3002, 0.25, 0.8785], ["Sn", "2e", 0.7502, 0.25, 0.5004]], "relaxed_in": "r²SCAN", "starting_structure": "a calculated one from the Alexandria database"}, "values": {"mean_charges_e": {"La": 1.65, "Pt": -1.32, "Sn": 0.5}, "charges_of_unlike_sites_e": {"Pt1": -1.51, "Pt2": -1.14}, "mean_basin_volumes_Å3": {"La": 22.9, "Pt": 25.4, "Sn": 20.1}}, "ground_state": {"method": "r²SCAN", "program": "our DFT code", "energy_above_hull_meV_per_atom": 0, "magnetic_order": "none"}, "run_times": {"this_property": ["Our DFT code, r²SCAN single point with Bader charges (10 atoms, 384 k-points): 17 s on 16 vCPUs (AMD EPYC)."]}}